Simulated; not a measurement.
{"formula": "HfMoSn", "space_group": "I4mm", "property": "Mössbauer parameters", "of": {"nucleus": "119Sn"}, "method": {"name": "r²SCAN", "program": "dft", "known_error": "In our tests its isomer shifts missed 27 measured ones by 0.12 mm/s on average, and its splittings were typically a quarter off, and too large for tin(II)."}, "notes": ["The parameters are for atoms at rest. Velocities are for the γ ray of 23.87 keV. The splitting has the sign of eQVzz, for the excited level's tabulated quadrupole moment Q of −132 mb (Stone, IAEA, INDC(NDS)-0833, 2021).", "The isomer shift is against CaSnO₃ or SnO₂, from the density at the nucleus by a straight line that is fitted to the measured shifts of 27 sites. How well it ranks similar crystals hasn't been tested.", "Spin–orbit coupling is left out, which can move the gradients at and beside Hf and Sn. In our tests it moved some heavy elements' by next to nothing, and Bi's in Bi₂Se₃ by over half."], "caution": "The crystal's structure or ground state is in some doubt; see the notes after the results.", "structure": {"cell": {"a": 3.545, "c": 9.164}, "sites": [["Hf", "2a", 0, 0, 0], ["Mo", "2a", 0, 0, 0.3441], ["Sn", "2a", 0, 0, 0.6817]], "relaxed_in": "r²SCAN", "starting_structure": "a calculated one from the Alexandria database"}, "values": {"sites": {"Sn": {"isomer_shift_mm_per_s": 1.58, "quadrupole_splitting_mm_per_s": 0.5, "Vzz_1e21_V_per_m2": -6.08, "asymmetry": 0, "Vzz_axis": "along c (along its bonds to Hf and Mo)"}}}, "ground_state": {"method": "r²SCAN", "program": "dft", "energy_above_hull_meV_per_atom": 80, "magnetic_order": "none"}, "notes_on_the_results": {"notes": ["By Löwdin's projections, Sn's valence shell holds 1.25 s and 2.86 p electrons, of which the p orbital along the axis of Vzz holds 1.02 electrons, and the two across it 0.92 each on average. These counts move charge from anions to cations, so they compare only between sites with like neighbours, and to about 0.03 electron. In our tests an imbalance of under 0.2 electron followed the gradient poorly. In a few test crystals an s electron was worth about +3.6 mm/s of shift, and a p electron −0.4.", "The remaining notes are on the crystal's structure and ground state.", "The ground state's bands, in r²SCAN, touch or overlap only slightly, and that functional can close a real gap.", "Spin–orbit coupling takes the ground state's density of states at the Fermi level from 0.13 to 0.17 per eV per atom."]}, "run_times": {"this_property": ["r²SCAN single point with electric field gradients (3 atoms, 18,432 k-points): 21 s on 16 vCPUs (AMD EPYC).", "r²SCAN single point with electric field gradients (3 atoms, 6,912 k-points): 33 s on 4 vCPUs (AMD EPYC).", "r²SCAN single point (3 atoms, 4,000 k-points): 28 s on 4 vCPUs (AMD EPYC).", "Together these used 9.7 vCPU-minutes."]}}